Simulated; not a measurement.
{"formula": "Cs4HfSe4", "space_group": "I-42m", "property": "relaxed structure and formation energy", "method": {"name": "r²SCAN+rVV10", "program": "dft", "known_error": "On compounds with a large volume per atom in our tests, it missed measured formation enthalpies by 0.06 eV per atom and volumes by 1.7% on average. Its competing phases and elements may have used any of our builds. Put on one zero, their energies agreed within 0.13 meV per atom in nine of ten, but about one magnetic run in fifty ended in another state."}, "notes": ["A learned potential took the relaxation's first steps, and DFT finished it. No distortion of lower symmetry was looked for, except any that an order of spins or orbitals brings, so the crystal may be unstable against one.", "The values with spin–orbit coupling rest on a further run, with no atom moved. All the others leave it out.", "The hull is built from a list of measured and predicted phases of these elements, in the same method. Most of those were relaxed by a learned potential and then loosely by DFT, which in a few left the potential's cell as it was.", "In our tests the cohesive energies of 22 transition metals missed by 0.4 eV per atom on average, and a compound carries its elements' errors in proportion.", "The formation energy is relative to bcc Cs, hcp Hf and trigonal Se.", "The gap in r²SCAN+rVV10 is typically 20 to 30% too narrow, by our tests."], "structure": {"cell": {"a": 7.24, "c": 14.322}, "sites": [["Cs", "8i", 0.1929, 0.1929, 0.3555], ["Hf", "2a", 0, 0, 0], ["Se", "8i", 0.1986, 0.1986, 0.1029]], "relaxed_in": "r²SCAN+rVV10", "before_relaxation": {"source": "a calculated one from the Alexandria database", "space_group": "I-42m", "cell": {"a": 7.416, "c": 14.481}, "sites": [["Cs", "8i", 0.1964, 0.1964, 0.3571], ["Hf", "2a", 0, 0, 0], ["Se", "8i", 0.1953, 0.1953, 0.1028]]}}, "values": {"formation_energy_eV_per_atom": -1.527, "energy_above_hull_meV_per_atom": 29, "cohesive_energy_eV_per_atom": 3.82, "band_gap_eV": 3.1, "gap_is_direct": true, "least_direct_gap_eV": 3.1, "density_g_per_cm3": 4.54, "volume_Å3_per_atom": 41.7, "magnetic_order": "none", "formation_energy_with_spin_orbit_eV_per_atom": -1.527, "band_gap_with_spin_orbit_eV": 3.03, "least_direct_gap_with_spin_orbit_eV": 3.03, "dimensions_of_bonding": 3, "is_polar": false, "nearest_neighbours_Å": {"Hf–Se": 2.51, "Cs–Se": 3.62}, "neighbours": {"Cs": "6 Se (1 at 3.62, 3 at 3.71 and 2 at 3.79 Å) and 1 Hf at 3.76 Å [CsSe₆ octahedron, angles 65 to 112°]", "Hf": "4 Se at 2.51 Å [HfSe₄ tetrahedron]", "Se": "1 Hf at 2.51 Å and 6 Cs (1 at 3.62, 3 at 3.71 and 2 at 3.79 Å)"}, "shortest_distances_of_other_pairs_Å": {"Cs–Cs": 3.95}, "lowest_mixture_of_other_formulas": [{"formula": "Cs2HfSe3", "space_group": "Cmcm", "share_of_atoms": 0.667, "formation_energy_eV_per_atom": -1.623, "structure_is_by_analogy": true}, {"formula": "Cs2Se", "space_group": "Pnma", "share_of_atoms": 0.333, "formation_energy_eV_per_atom": -1.319, "structure_is_from": "the Materials Project"}], "energy_above_that_mixture_meV_per_atom": -5}, "notes_on_the_results": {"notes": ["The crystal lies 29 meV per atom above another structure of this formula, one built by analogy with a form of Cs₄SiSe₄, in space group P-43n. That structure has a formation energy of −1.556 eV per atom and 41.9 Å³ per atom, and is listed with 72 atoms in its primitive cell. On its own mesh of k-points, that structure's gap is 3.2 eV in r²SCAN+rVV10.", "The relaxed crystal is itself among the listed phases, one from Alexandria.", "No moments survive from a start with parallel spins.", "The band gap is direct, at the zone-boundary point k = (0, 0, 1). Here k is in the reciprocal axes of the conventional cell."]}, "run_times": {"relaxation_and_ground_state": ["The learned potential PET-MAD, first guess at the structure, which DFT may not use (9 atoms): 18 s on 4 vCPUs (AMD EPYC).", "r²SCAN+rVV10 single point, 2 runs (9 atoms): 8 s (16 k-points) and 22 s (32 k-points, spin-polarised) on 4 vCPUs (Intel Xeon).", "r²SCAN+rVV10 relaxation, 2 runs (9 atoms): 12 s (5×5×5 k-mesh, 2 steps) and 23 s (32 k-points, 5 steps) on 4 vCPUs (AMD EPYC).", "r²SCAN+rVV10 single point with band energies, 3 runs (9 atoms, 32 k-points): from 10 s (bands at 14 k-points) to 22 s (bands at 41 k-points) on 4 vCPUs, summing to 51 s.", "r²SCAN+rVV10+SOC single point with band energies (9 atoms, 16 k-points, bands at 6 k-points): 22 s on 4 vCPUs (AMD EPYC 9R45).", "Together these used 10 vCPU-minutes."]}}